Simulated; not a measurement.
{"formula": "Y7CoSe5", "space_group": "Cmc2_1", "property": "orbital make-up of the electronic states", "method": {"name": "r²SCAN, with Löwdin's projections of the states", "program": "our DFT code", "known_error": "In our tests on 61 crystals, our DFT code and VASP agreed within 0.05 eV on a centre and 1 point on a share nine times in ten, but another choice of orbitals often changes a share by 10 to 60% of itself, and typically moves a centre by 0.1 eV, or by 0.3 for an early metal's d and 0.7 for a metal's p."}, "notes": ["Our DFT code projects the states on free atoms' orbitals, made orthogonal by Löwdin's method, and our own script averages over energy, so counts and shares are approximate.", "A shell's centre is the mean energy of the middle 80% of its filled states, over all its element's atoms, and its marks are the means around their 10% and 90% points. Its count includes its share of the bonds, so a formally empty shell has one too.", "Energies are from the Fermi level, and states are counted down to −12 eV, or −17 for Y 4d and Se 4p. A shell may have gaps between its marks, so its centre is a mean and needn't be a level. Weight in a distant band can pull a mark far out, and the centre too.", "Densities of states are of both spins, and are converged to about 5%, except beside narrow peaks and in dips. Those at the Fermi level are averaged over about 0.1 eV, so beside a steep edge they take in its tail.", "The rest of the states lies in shells that aren't named, such as most elements' outer s, or in no orbital, as between the atoms. Most metals' empty p shells aren't projected on, so their neighbours' counts and shares take in part of that weight.", "The d shell of Y is wide enough to take in part of the neighbours' states, so its weight in the filled states and at the Fermi level can be too high.", "These states are calculated without spin–orbit coupling, which would split Se 4p.", "The remaining notes are on the crystal's structure and ground state.", "r²SCAN can give a metal moments that are too large, or that the real one lacks, and can choose the wrong order."], "caution": "The crystal's structure or ground state is in some doubt; see the notes after the results.", "structure": {"cell": {"a": 3.943, "b": 13.415, "c": 24.387}, "sites": [["Y", "4a", 0, 0.0398, 0], ["Y", "4a", 0, 0.1299, 0.2826], ["Y", "4a", 0, 0.1468, 0.7096], ["Y", "4a", 0, 0.2907, 0.0653], ["Y", "4a", 0, 0.3116, 0.9294], ["Y", "4a", 0, 0.3942, 0.3743], ["Y", "4a", 0, 0.4219, 0.6369], ["Co", "4a", 0, 0.3055, 0.487], ["Se", "4a", 0, 0.0454, 0.3891], ["Se", "4a", 0, 0.0635, 0.6042], ["Se", "4a", 0, 0.2141, 0.1755], ["Se", "4a", 0, 0.2302, 0.8194], ["Se", "4a", 0, 0.4887, 0.2501]], "relaxed_in": "r²SCAN", "starting_structure": "a calculated one from the Alexandria database"}, "values": {"filled_shells": {"Y 4d": {"electrons_per_atom": 2.1, "centre_eV": -2.87, "lower_mark_eV": null, "upper_mark_eV": -0.4}, "Co 3d": {"electrons_per_atom": 7.7, "centre_eV": -2.07, "lower_mark_eV": -3.0, "upper_mark_eV": -1.0}, "Se 4p": {"electrons_per_atom": 4.6, "centre_eV": -5.04, "lower_mark_eV": -6.2, "upper_mark_eV": -4.0}}, "states_at_the_fermi_level_per_eV_per_atom": 0.4, "mean_states_per_eV_per_atom_in_ranges_from_the_fermi_level": {"−1.5 to 0 eV": 0.58, "−0.3 to 0 eV": 0.36, "0 to 0.3 eV": 0.53, "0 to 1.5 eV": 0.7}, "shares_at_the_fermi_level_percent": {"Y 4d": 79, "Se 4p": 6, "Co 3d": 4, "the rest": 10}, "states_at_the_fermi_level_per_eV_per_atom_of_its_element": {"Y 4d": 0.59, "Co 3d": 0.22, "Se 4p": 0.065}}, "ground_state": {"method": "r²SCAN", "program": "our DFT code", "energy_above_hull_meV_per_atom": 49, "magnetic_order": "antiferromagnetic", "kind_of_order_is_decided_in_this_method": false}, "notes_on_the_results": {"notes": ["Part of Y 4d lies far down, among the s bands, which pull its lower mark down to −8.9 eV, so that isn't given as a value.", "Within 1.5 eV of the Fermi level the density of states, per eV and atom and averaged over about 0.1 eV, is highest (1.04) at the upper end of that range. Within 1.5 eV of the Fermi level it is lowest (0.35) at −0.10 eV.", "The remaining notes are on the crystal's structure and ground state.", "The magnetic order is undecided, since the lowest states are too close to rank with confidence."]}, "run_times": {"this_property": ["Our DFT code, r²SCAN single point with density of states (26 atoms, 243 k-points, 867-point k-mesh for the density of states, spin-polarised): 47 min on 16 vCPUs (Intel Xeon)."]}}